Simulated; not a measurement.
{"formula": "Sr2Zn4SnSi3", "space_group": "P-4m2", "property": "Bader charges", "method": {"name": "r²SCAN, with Bader's analysis of the density", "program": "our DFT code", "known_error": "In our tests on over 100 crystals, our DFT code's and VASP's mean charges of an element differed by 0.01 e in the median, and by about 0.3 e at most, in perchlorates, where our DFT code's match a calculation with all the electrons."}, "notes": ["Sites are numbered by element in the order of the structure's list, and are given only where an element's atoms differ by 0.05 e or more.", "A Bader charge is not an oxidation state: in a salt it's usually smaller, and in an alloy it also counts how the atoms share the space.", "Our own script averages the atoms' charges, and gives any maximum of the density on a bond between two like atoms of a non-metal or metalloid to those atoms.", "Electrons between the atoms, as in an electride, count as an atom's unless the density has a maximum there.", "The values leave out spin–orbit coupling."], "values": {"mean_charges_e": {"Sr": 1.38, "Zn": -0.02, "Sn": -0.28, "Si": -0.8}, "charges_of_unlike_sites_e": {"Zn1": 0.08, "Zn2": 0.07, "Zn3": -0.12, "Si1": -0.62, "Si2": -0.88}, "mean_basin_volumes_Å3": {"Sr": 18.7, "Zn": 17.0, "Sn": 25.9, "Si": 24.0}}, "structure": {"cell": {"a": 4.371, "c": 10.637}, "sites": [["Sr", "2g", 0, 0.5, 0.238], ["Zn", "1a", 0, 0, 0], ["Zn", "1b", 0.5, 0.5, 0], ["Zn", "2g", 0, 0.5, 0.6456], ["Sn", "1c", 0.5, 0.5, 0.5], ["Si", "1d", 0, 0, 0.5], ["Si", "2g", 0, 0.5, 0.8727]], "relaxed_in": "r²SCAN", "starting_structure": "a calculated one from the Alexandria database"}, "ground_state": {"method": "r²SCAN", "program": "our DFT code", "energy_above_hull_meV_per_atom": 50, "magnetic_order": "none"}, "run_times": {"this_property": ["Our DFT code, r²SCAN single point with Bader charges (10 atoms, 432 k-points): 32 s on 4 vCPUs (AMD EPYC)."]}}